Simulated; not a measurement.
{"formula": "VRh5In4", "space_group": "P4/mmm", "property": "magnetocrystalline anisotropy and orbital moments", "method": {"name": "r²SCAN with spin–orbit coupling, in the projected form, by second variation, summed by tetrahedra", "program": "dft", "known_error": "On 20 ferromagnetic metals in our tests, given their measured structures and orders, it had the measured easy direction for 16 and the anisotropy constant within a factor of two for 10, but another order can reverse its sign. r²SCAN has no unique form for spins that can tilt. On 60 random magnets with small cells, in the DFT code but with smearing, older PAW data and coarser k-meshes, the spin–orbit part in its multicollinear form, which we trust less, differed from the projected form's by a median of 21%, and had the other sign for 6. In the projected form, second variation came within 10% of self-consistent runs for 56 of the 58 of those that had both."}, "notes": ["In the calculated order, spins are opposed in half of the V–V pairs at 3.10 Å and in all at 4.39 Å. The real crystal's pattern can be another.", "The anisotropy is for 0 K, and includes the dipolar energy. We haven't tested the orbital moments against measurements.", "The remaining notes are on the crystal's structure and ground state.", "r²SCAN can give a metal moments that are too large, or that the real one lacks, and can choose the wrong order."], "caution": "The crystal's structure or ground state is in some doubt; see the notes after the results.", "values": {"anisotropy_constant_MJ_per_m3": 0.15, "anisotropy_energy_meV_per_magnetic_atom": 0.15, "easy_axis": "a", "hard_axis": "c", "direction_is_clear_of_the_k_point_error": true, "orbital_moments_μB": {"spins along a": {"V": 0.007}, "spins along b": {"V": 0.005}}}, "structure": {"cell": {"a": 3.104, "c": 16.574}, "sites": [["V", "1a", 0, 0, 0], ["Rh", "1d", 0.5, 0.5, 0.5], ["Rh", "2h", 0.5, 0.5, 0.0853], ["Rh", "2h", 0.5, 0.5, 0.2944], ["In", "2g", 0, 0, 0.1925], ["In", "2g", 0, 0, 0.3976]], "relaxed_in": "r²SCAN", "starting_structure": "a calculated one from the Alexandria database"}, "ground_state": {"method": "r²SCAN", "program": "dft", "energy_above_hull_meV_per_atom": 25, "magnetic_order": "antiferromagnetic"}, "notes_on_the_results": {"notes": ["Spin–orbit coupling is added to the collinear state by second variation. In r²SCAN the spin moments within atomic spheres are V ±1.25 μB.", "The easiest direction is a. Spins along b cost 0.150 meV per magnetic atom more, and along c, the hardest, 0.351. The barrier between the first two is K = 0.151 MJ/m³, to within about 0.011 from the k-points and how they are summed. The order has less symmetry than the crystal, and this is for the domain whose spins are reversed by the shortest step along b and kept by that along a.", "In meV per magnetic atom, the energy along b less that along a is made of +0.142 from spin–orbit coupling in second variation with smearing, −0.009 from removing the smearing and +0.018 from the dipolar fields between the atoms (without a sample's shape). Half the change in each element's spin–orbit energy is V +0.036, Rh +0.113, In −0.006. That splits what two elements cause together equally between them, and would add up to the first part if second order were exact.", "Orbital moments are means over a site's atoms, projected on orthogonalised (Löwdin) atomic orbitals, in second variation, and positive where parallel to the atom's spin.", "The dipolar part is summed over the spin density of the run without spin–orbit coupling. It leaves out each atom's field on itself, taking an atom to be all the points that lie nearest to it.", "In its projected form, r²SCAN sees the spin density only along the direction that is being tested, so a tilt of the spins away from that direction has no exchange field.", "The finest k-mesh has 960 points. The directions' energies are summed on it by tetrahedra, which have no smearing but converge more slowly with the k-mesh. The density, the spin and orbital moments and the elements' shares have a Gaussian smearing of 0.1 eV. The PAW data and the cutoff, of 495 eV, are the defaults of the DFT code.", "The remaining notes are on the crystal's structure and ground state.", "In its magnetic order, a distortion strains the crystal by up to 0.3%, which is averaged out in the structure that is given."]}, "run_times": {"this_property": ["r²SCAN single point (20 atoms, 120 k-points, spin-polarised): 83 s on 8 vCPUs (Intel Xeon).", "NumPy and SciPy, dipolar sum over the spin density: 22 s on 8 vCPUs (Intel Xeon).", "r²SCAN single point with force-theorem magnetic anisotropy, continued from the converged state (20 atoms, 120 k-points, 960-point k-mesh for the non-self-consistent bands, spin-polarised): 14 min on 8 vCPUs (Intel Xeon).", "Together these used 2.1 vCPU-hours."]}}